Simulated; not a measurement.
{"formula": "Li3Mn3Ti2O10", "space_group": "P-1", "property": "effective masses", "method": {"name": "r²SCAN+U without spin–orbit coupling or phonons, as the bare bands' conductivity masses, averaged over each edge's carriers at 300 K", "program": "The DFT code and BoltzTraP2 26.3.1"}, "notes": ["A carrier's mass is the harmonic mean over directions.", "The distance to the next band is the least at one k-point, among the states within 0.1 eV of the edge.", "The moments are held in their order, which a real crystal may have lost at 300 K. Another order, even of nearly the same energy, can halve or double a heavy mass.", "Values are capped at 50 mₑ. A heavier mass is only rough, and the interpolation's noise can make it far too light.", "These masses can depend strongly on the U, and with the same U two codes differed by a quarter in one of our tests. Real carriers in such a crystal may hop as small polarons, which are left out.", "The remaining notes are on the crystal's structure and ground state.", "In our tests on oxides, the gap in r²SCAN with a U missed measured ones by 0.5 eV on average, and was about as often too wide as too narrow.", "r²SCAN+U can choose the wrong magnetic order, or give one to a crystal that really has none."], "caution": "Some of these results are doubtful; see the notes after them.", "structure": {"cell": {"a": 4.992, "b": 5.184, "c": 7.685, "alpha": 75.86, "beta": 75.17, "gamma": 81.08}, "sites": [["Li", "1a", 0, 0, 0], ["Li", "2i", 0.4924, 0.7385, 0.097], ["Mn", "1h", 0.5, 0.5, 0.5], ["Mn", "2i", 0.0034, 0.1838, 0.6084], ["Ti", "2i", 0.0297, 0.3815, 0.1839], ["O", "2i", 0.1949, 0.8434, 0.5723], ["O", "2i", 0.2117, 0.6224, 0.9748], ["O", "2i", 0.228, 0.069, 0.1463], ["O", "2i", 0.2385, 0.4998, 0.347], ["O", "2i", 0.2537, 0.3115, 0.7143]], "relaxed_in": "r²SCAN+U (U = 1.7 eV on Mn and 1.4 eV on Ti)", "starting_structure": "a calculated one from the Materials Project"}, "values": {"electron_mass_mₑ": 14, "electron_masses_by_direction_mₑ": {"at 5° from [10−1]": 8.3, "at 11° from b": 14, "at 25° from a": "over 50"}, "electron_density_of_states_mass_mₑ": 11, "effective_density_of_conduction_states_at_300_K_per_cm3": 9.1e+20, "distance_to_the_next_conduction_band_of_its_spin_eV": 0.33, "hole_mass_mₑ": 3.6, "hole_masses_by_direction_mₑ": {"at 9° from b": 1.5, "at 11° from the normal to the ab plane": 7.8, "at 14° from a": 22}, "hole_density_of_states_mass_mₑ": 4.1, "effective_density_of_valence_states_at_300_K_per_cm3": 2.1e+20, "distance_to_the_next_valence_band_of_its_spin_eV": 0.24}, "ground_state": {"method": "r²SCAN+U", "program": "dft", "energy_above_hull_meV_per_atom": 55, "magnetic_order": "antiferromagnetic"}, "notes_on_the_results": {"notes": ["Electrons: 8.28 mₑ at 5° from [10−1], 13.6 at 11° from b and 63 at 25° from a, with a harmonic mean of 14.3. Their density-of-states mass, with all bands and valleys, is 11.0 mₑ. At the edge's own wavevector, the next band of its spin lies 0.56 eV higher. Among the states within 0.1 eV of the edge, that vertical distance falls to about 0.33 eV.", "The gap of these bands, 1.46 eV, is well under HSE06's, 2.90, but HSE06 can overstate the gaps of such compounds, so either may be the nearer.", "The magnetic cell is twice as large as the crystal's primitive cell. That folds the bands, so the next band can be the same one, brought from another wavevector."], "on_the_method": {"known_error": "We have no test on magnets or on bands as narrow as its electrons' and holes', whose masses depend strongly on the functional and the U, and whose real carriers often hop as small polarons."}}, "run_times": {"this_property": ["r²SCAN+U single point with band energies, 5 runs (36 atoms, 140 k-points, spin-polarised): from 30 s (bands at 66 k-points) to 6.5 min (bands at 320 k-points) on 16 vCPUs, summing to 14 min.", "BoltzTraP2, band interpolation and Boltzmann transport (36 atoms, 8 bands, 406 irreducible k-points): 7 s on 4 vCPUs (Intel Xeon).", "Together these used 3.6 vCPU-hours."]}}